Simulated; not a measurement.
{"material": "monolayer PdSe₂ on NiSi₂(111)", "family": "contacts to monolayer semiconductors", "design": {"channel": "PdSe2", "contact": "NiSi2", "face": null}, "system": "monolayer PdSe₂ on NiSi₂(111)", "channel": "PdSe₂", "contact": "NiSi₂", "contact_structure": "fluorite", "contact_face": "(111)", "method": "One unstrained sheet on a slab of the contact, relaxed in r²SCAN+rVV10 by our DFT code, with 0.1 eV of Gaussian smearing, from a structure that the learned potential PET-MAD had chosen and relaxed. The free sheet's HSE06 band edges, with spin–orbit shifts from r²SCAN in VASP, are placed by the electrostatic potential at the sheet's innermost atoms. The values are the cells' weighted mean.", "check_against_measurements": {"summary": "Against published spectra of 18 monolayers on clean conductors (such as those of Bruix et al.), hole barriers were 0.20 eV off (root mean square, and 0.64 at worst), and the change from one channel to another 0.13 eV off, while three monolayer transistors' electron barriers (Xing et al. and Liu et al.) were 0.16 to 0.63 eV under the calculated ones. The change from one contact to another is much less sure: in those spectra it was 0.23 eV off, no better than predicting no change (0.20), and in devices, mostly of thicker flakes that were calculated as one sheet, it was 0.34 eV off against 0.42, a gain that rests on one laboratory's series, with only 5 of 14 large calculated changes measured at half their size or more. One more measured contact gave no result, as its relaxation didn't settle. A later comparison, with one spectrum each of MoSSe, WSSe, PtTe₂, phosphorene, arsenene and PbI₂ (such as that of Sakano et al.), was worse: their hole barriers were 0.38 eV off (0.73 for phosphorene), and a change of channel 0.41 eV, against 0.73 for predicting none. Beyond those, only the dichalcogenides of Mo and W, PtSe₂, InSe and GaSe were compared. The other properties, the metallic compounds and most of the other contacts weren't.", "properties": {"electron barrier": {"bar": "missed, with an error of 0.23 eV in a change of contact in spectra, against 0.20 for predicting no change, though it met the bar in devices and, over all the spectra, for a change of channel", "least_change_taken_as_resolved": "0.45 eV"}, "hole barrier": {"bar": "missed, with an error of 0.23 eV in a change of contact in spectra, against 0.20 for predicting no change, though it met the bar in devices and, over all the spectra, for a change of channel", "least_change_taken_as_resolved": "0.45 eV"}}, "failed": {"a barrier's change between two contacts, against spectra": "an error in a change of 0.23 eV, against a bar of 0.40 and 0.20 for predicting no change, though it beat that against devices"}}, "limits": "This is an ideal, clean and static contact to an undoped sheet, unlike a metal that is evaporated straight onto one. The free sheet's edges are moved rigidly, which leaves out the contact's screening of the gap and the mixing of their states. Barriers read from transistors can be far lower. Only pure Fe, Co and Ni have spin, and no charge density wave is looked for, though a contact's free top layer can relax into one. The sheet can shift one thin slab's work function by up to about 0.3 eV.", "caution": "Some of these results are doubtful; see the notes after them.", "definitions": "The electron barrier is the sheet's conduction edge less the Fermi level, and the hole barrier the Fermi level less its valence edge. The spacing is between the two facing planes of atoms. The work of separation parts the two without letting either relax.", "free_sheet": {"structure": "pentagonal", "lattice_A": [5.642, 5.847], "ionisation_energy_eV": 5.971, "electron_affinity_eV": 3.726}, "values": {"electron_barrier_eV": 0.962, "hole_barrier_eV": 1.283, "work_function_of_slab_underside_eV": 4.666, "vacuum_level_change_on_adding_sheet_eV": 0.453, "rigid_work_of_separation_J_per_m2": 1.594, "spacing_between_outer_planes_A": 2.166}, "cells": [{"contact_thickness": "9 planes", "contact_strains": [0.0243, -0.0349], "area_A2": 197.9, "weight": 0.5, "values": {"electron_barrier_eV": 0.96, "hole_barrier_eV": 1.285, "work_function_of_slab_underside_eV": 4.674, "vacuum_level_change_on_adding_sheet_eV": 0.445, "rigid_work_of_separation_J_per_m2": 1.599, "spacing_between_outer_planes_A": 2.17}, "largest_force_eV_per_A": 0.01, "structure_from_learned_potential": {"cell_A": [[5.642, 11.693, 0.0], [-11.283, 11.693, 0.0], [0.0, 0.0, 26.352]], "symbols": ["Se", "Se", "Pd", "Pd", "Se", "Se", "Se", "Se", "Pd", "Pd", "Se", "Se", "Se", "Se", "Pd", "Pd", "Se", "Se", "Se", "Se", "Pd", "Pd", "Se", "Se", "Se", "Se", "Pd", "Pd", "Se", "Se", "Se", "Se", "Pd", "Pd", "Se", "Se", "Si", "Si", "Si", "Si", "Si", "Si", "Si", "Si", "Si", "Si", "Si", "Si", "Si", "Si", "Si", "Si", "Ni", "Ni", "Ni", "Ni", "Ni", "Ni", "Ni", "Ni", "Ni", "Ni", "Ni", "Ni", "Ni", "Ni", "Ni", "Ni", "Si", "Si", "Si", "Si", "Si", "Si", "Si", "Si", "Si", "Si", "Si", "Si", "Si", "Si", "Si", "Si", "Si", "Si", "Si", "Si", "Si", "Si", "Si", "Si", "Si", "Si", "Si", "Si", "Si", "Si", "Si", "Si", "Ni", "Ni", "Ni", "Ni", "Ni", "Ni", "Ni", "Ni", "Ni", "Ni", "Ni", "Ni", "Ni", "Ni", "Ni", "Ni", "Si", "Si", "Si", "Si", "Si", "Si", "Si", "Si", "Si", "Si", "Si", "Si", "Si", "Si", "Si", "Si", "Si", "Si", "Si", "Si", "Si", "Si", "Si", "Si", "Si", "Si", "Si", "Si", "Si", "Si", "Si", "Si", "Ni", "Ni", "Ni", "Ni", "Ni", "Ni", "Ni", "Ni", "Ni", "Ni", "Ni", "Ni", "Ni", "Ni", "Ni", "Ni", "Si", "Si", "Si", "Si", "Si", "Si", "Si", "Si", "Si", "Si", "Si", "Si", "Si", "Si", "Si", "Si"], "positions_A": [[-7.078, 22.114, 18.855], [-5.435, 24.962, 18.674], [-5.108, 22.818, 17.559], [-2.108, 25.685, 17.179], [-4.486, 26.541, 17.165], [-2.809, 23.369, 16.959], [-7.077, 27.895, 19.065], [-5.427, 30.774, 19.352], [-4.875, 28.636, 18.273], [-2.024, 31.629, 17.974], [-4.062, 32.375, 16.901], [-2.817, 29.435, 17.268], [-6.639, 33.785, 18.796], [-5.294, 36.835, 18.521], [-4.621, 34.611, 17.676], [-1.902, 37.474, 17.84], [-4.01, 38.114, 16.971], [-2.57, 35.384, 16.53], [-1.192, 16.307, 18.052], [0.353, 19.216, 18.065], [1.072, 17.043, 17.257], [4.0, 19.863, 17.966], [1.875, 20.698, 17.053], [3.504, 17.598, 17.244], [-1.275, 22.024, 18.197], [-0.124, 25.008, 18.554], [0.901, 22.953, 17.548], [3.938, 25.739, 17.196], [1.618, 25.966, 16.226], [3.399, 23.359, 17.157], [-1.089, 27.812, 17.846], [0.179, 30.799, 18.582], [0.623, 29.138, 16.543], [4.327, 31.981, 16.384], [1.075, 32.237, 16.91], [3.05, 29.614, 17.044], [0.112, -0.03, 14.885], [2.792, 5.871, 14.782], [-0.325, 3.648, 14.812], [2.398, 9.44, 14.766], [-0.803, 7.312, 14.826], [-3.953, 5.152, 14.809], [1.973, 13.277, 14.836], [-1.169, 11.017, 14.794], [-4.243, 8.776, 14.684], [-1.41, 14.616, 14.802], [-4.743, 12.24, 15.059], [-7.816, 10.232, 14.869], [-1.779, 18.29, 14.811], [-5.059, 16.08, 14.703], [-8.086, 13.904, 14.775], [-5.374, 19.709, 14.816], [-2.569, 3.427, 13.961], [0.14, 9.289, 13.939], [-2.955, 7.048, 13.92], [-0.11, 12.917, 13.946], [-3.335, 10.778, 13.922], [-6.418, 8.5, 13.901], [-0.502, 16.579, 13.958], [-3.642, 14.393, 13.89], [-6.781, 12.153, 13.952], [-4.055, 18.031, 13.96], [-7.209, 15.84, 13.907], [0.962, 1.905, 13.922], [-4.301, 21.654, 13.898], [3.764, 7.815, 13.935], [0.592, 5.627, 13.986], [3.433, 11.429, 14.046], [-1.237, 1.689, 13.272], [1.532, 7.575, 13.262], [-1.584, 5.364, 13.239], [1.23, 11.209, 13.261], [-2.007, 9.024, 13.25], [-5.118, 6.781, 13.205], [0.857, 14.901, 13.22], [-2.298, 12.682, 13.229], [-5.497, 10.463, 13.19], [-2.677, 16.336, 13.25], [-5.864, 14.094, 13.232], [-8.979, 11.92, 13.243], [-3.018, 19.945, 13.235], [-6.244, 17.787, 13.19], [1.879, 3.884, 13.263], [4.786, 9.772, 13.275], [-4.349, 21.681, 11.661], [-7.17, 15.834, 11.661], [0.94, 1.949, 11.661], [3.761, 7.795, 11.661], [0.588, 5.603, 11.661], [-2.586, 3.41, 11.661], [3.408, 11.45, 11.661], [0.235, 9.257, 11.661], [-2.938, 7.065, 11.661], [-0.118, 12.911, 11.661], [-3.291, 10.719, 11.661], [-6.464, 8.526, 11.661], [-0.47, 16.565, 11.661], [-3.644, 14.373, 11.661], [-6.817, 12.18, 11.661], [-3.996, 18.027, 11.661], [-1.293, 1.705, 10.871], [1.528, 7.552, 10.871], [-1.646, 5.359, 10.871], [1.175, 11.206, 10.871], [-1.998, 9.013, 10.871], [-5.171, 6.821, 10.871], [0.823, 14.86, 10.871], [-2.351, 12.668, 10.871], [-5.524, 10.475, 10.871], [-2.703, 16.322, 10.871], [-5.877, 14.129, 10.871], [-9.05, 11.937, 10.871], [-3.056, 19.976, 10.871], [-6.229, 17.783, 10.871], [1.88, 3.898, 10.871], [4.701, 9.744, 10.871], [0.0, 0.0, 10.076], [2.821, 5.847, 10.076], [-0.353, 3.654, 10.076], [2.468, 9.501, 10.076], [-0.705, 7.308, 10.076], [-3.879, 5.116, 10.076], [2.116, 13.155, 10.076], [-1.058, 10.962, 10.076], [-4.231, 8.77, 10.076], [-1.41, 14.616, 10.076], [-4.584, 12.424, 10.076], [-7.757, 10.232, 10.076], [-1.763, 18.27, 10.076], [-4.936, 16.078, 10.076], [-8.11, 13.886, 10.076], [-5.289, 19.732, 10.076], [-3.056, 19.976, 8.507], [-5.877, 14.129, 8.507], [-9.05, 11.937, 8.507], [-6.229, 17.783, 8.507], [1.88, 3.898, 8.507], [-1.293, 1.705, 8.507], [4.701, 9.744, 8.507], [1.528, 7.552, 8.507], [-1.646, 5.359, 8.507], [1.175, 11.206, 8.507], [-1.998, 9.013, 8.507], [-5.171, 6.821, 8.507], [0.823, 14.86, 8.507], [-2.351, 12.668, 8.507], [-5.524, 10.475, 8.507], [-2.703, 16.322, 8.507], [0.0, 0.0, 7.766], [2.821, 5.847, 7.766], [-0.353, 3.654, 7.766], [2.468, 9.501, 7.766], [-0.705, 7.308, 7.766], [-3.879, 5.116, 7.766], [2.116, 13.155, 7.766], [-1.058, 10.962, 7.766], [-4.231, 8.77, 7.766], [-1.41, 14.616, 7.766], [-4.584, 12.424, 7.766], [-7.757, 10.232, 7.766], [-1.763, 18.27, 7.766], [-4.936, 16.078, 7.766], [-8.11, 13.886, 7.766], [-5.289, 19.732, 7.766], [-4.349, 21.681, 7.0], [-7.17, 15.834, 7.0], [0.94, 1.949, 7.0], [3.761, 7.795, 7.0], [0.588, 5.603, 7.0], [-2.586, 3.41, 7.0], [3.408, 11.45, 7.0], [0.235, 9.257, 7.0], [-2.938, 7.065, 7.0], [-0.118, 12.911, 7.0], [-3.291, 10.719, 7.0], [-6.464, 8.526, 7.0], [-0.47, 16.565, 7.0], [-3.644, 14.373, 7.0], [-6.817, 12.18, 7.0], [-3.996, 18.027, 7.0]]}, "structure_after_dft": {"cell_A": [[5.642, 11.693, 0.0], [-11.283, 11.693, 0.0], [0.0, 0.0, 26.352]], "symbols": ["Se", "Se", "Pd", "Pd", "Se", "Se", "Se", "Se", "Pd", "Pd", "Se", "Se", "Se", "Se", "Pd", "Pd", "Se", "Se", "Se", "Se", "Pd", "Pd", "Se", "Se", "Se", "Se", "Pd", "Pd", "Se", "Se", "Se", "Se", "Pd", "Pd", "Se", "Se", "Si", "Si", "Si", "Si", "Si", "Si", "Si", "Si", "Si", "Si", "Si", "Si", "Si", "Si", "Si", "Si", "Ni", "Ni", "Ni", "Ni", "Ni", "Ni", "Ni", "Ni", "Ni", "Ni", "Ni", "Ni", "Ni", "Ni", "Ni", "Ni", "Si", "Si", "Si", "Si", "Si", "Si", "Si", "Si", "Si", "Si", "Si", "Si", "Si", "Si", "Si", "Si", "Si", "Si", "Si", "Si", "Si", "Si", "Si", "Si", "Si", "Si", "Si", "Si", "Si", "Si", "Si", "Si", "Ni", "Ni", "Ni", "Ni", "Ni", "Ni", "Ni", "Ni", "Ni", "Ni", "Ni", "Ni", "Ni", "Ni", "Ni", "Ni", "Si", "Si", "Si", "Si", "Si", "Si", "Si", "Si", "Si", "Si", "Si", "Si", "Si", "Si", "Si", "Si", "Si", "Si", "Si", "Si", "Si", "Si", "Si", "Si", "Si", "Si", "Si", "Si", "Si", "Si", "Si", "Si", "Ni", "Ni", "Ni", "Ni", "Ni", "Ni", "Ni", "Ni", "Ni", "Ni", "Ni", "Ni", "Ni", "Ni", "Ni", "Ni", "Si", "Si", "Si", "Si", "Si", "Si", "Si", "Si", "Si", "Si", "Si", "Si", "Si", "Si", "Si", "Si"], "positions_A": [[-7.039, 22.11, 18.777], [-5.422, 24.933, 18.702], [-5.061, 22.831, 17.526], [-2.091, 25.697, 17.202], [-4.453, 26.525, 17.184], [-2.772, 23.395, 16.945], [-7.062, 27.889, 18.987], [-5.495, 30.75, 19.334], [-4.852, 28.638, 18.283], [-1.945, 31.625, 17.929], [-4.018, 32.343, 16.88], [-2.794, 29.429, 17.278], [-6.628, 33.762, 18.792], [-5.24, 36.787, 18.492], [-4.616, 34.569, 17.634], [-1.833, 37.48, 17.75], [-3.964, 38.091, 16.894], [-2.539, 35.366, 16.543], [-1.099, 16.172, 18.12], [0.176, 19.131, 17.852], [1.088, 17.015, 17.152], [3.944, 19.87, 17.978], [1.793, 20.673, 17.046], [3.506, 17.631, 17.175], [-1.279, 22.012, 18.201], [-0.066, 25.005, 18.467], [0.835, 22.929, 17.464], [4.014, 25.648, 17.188], [1.685, 25.97, 16.276], [3.416, 23.273, 17.063], [-1.088, 27.84, 17.857], [0.248, 30.804, 18.609], [0.514, 29.262, 16.442], [3.925, 31.907, 16.4], [1.182, 32.244, 16.923], [2.992, 29.327, 17.036], [0.093, -0.055, 14.83], [2.777, 5.849, 14.758], [-0.378, 3.65, 14.737], [2.383, 9.432, 14.726], [-0.776, 7.297, 14.711], [-3.982, 5.15, 14.743], [1.969, 13.227, 14.774], [-1.134, 10.989, 14.757], [-4.248, 8.796, 14.67], [-1.422, 14.614, 14.766], [-4.696, 12.354, 14.901], [-7.824, 10.239, 14.801], [-1.849, 18.276, 14.825], [-5.065, 16.1, 14.677], [-8.099, 13.929, 14.754], [-5.395, 19.67, 14.845], [-2.603, 3.418, 13.951], [0.147, 9.264, 13.923], [-2.964, 7.056, 13.925], [-0.137, 12.916, 13.93], [-3.326, 10.776, 13.917], [-6.442, 8.527, 13.937], [-0.523, 16.584, 13.947], [-3.654, 14.397, 13.908], [-6.81, 12.178, 13.948], [-4.052, 18.039, 13.942], [-7.207, 15.836, 13.9], [0.934, 1.919, 13.946], [-4.332, 21.639, 13.9], [3.74, 7.793, 13.927], [0.57, 5.6, 13.95], [3.417, 11.419, 14.026], [-1.26, 1.678, 13.272], [1.533, 7.55, 13.256], [-1.618, 5.354, 13.233], [1.204, 11.196, 13.263], [-2.012, 9.027, 13.245], [-5.153, 6.805, 13.235], [0.834, 14.889, 13.22], [-2.314, 12.681, 13.225], [-5.507, 10.48, 13.204], [-2.686, 16.342, 13.24], [-5.861, 14.104, 13.228], [-9.007, 11.918, 13.256], [-3.015, 19.949, 13.223], [-6.243, 17.788, 13.177], [1.888, 3.877, 13.253], [4.766, 9.729, 13.289], [-4.349, 21.681, 11.668], [-7.17, 15.834, 11.668], [0.94, 1.949, 11.668], [3.761, 7.795, 11.668], [0.588, 5.603, 11.668], [-2.586, 3.41, 11.668], [3.408, 11.45, 11.668], [0.235, 9.257, 11.668], [-2.938, 7.065, 11.668], [-0.118, 12.911, 11.668], [-3.291, 10.719, 11.668], [-6.464, 8.526, 11.668], [-0.47, 16.565, 11.668], [-3.644, 14.373, 11.668], [-6.817, 12.18, 11.668], [-3.996, 18.027, 11.668], [-1.293, 1.705, 10.859], [1.528, 7.552, 10.859], [-1.646, 5.359, 10.859], [1.175, 11.206, 10.859], [-1.998, 9.013, 10.859], [-5.171, 6.821, 10.859], [0.823, 14.86, 10.859], [-2.351, 12.668, 10.859], [-5.524, 10.475, 10.859], [-2.703, 16.322, 10.859], [-5.877, 14.129, 10.859], [-9.05, 11.937, 10.859], [-3.056, 19.976, 10.859], [-6.229, 17.783, 10.859], [1.88, 3.898, 10.859], [4.701, 9.744, 10.859], [0.0, 0.0, 10.092], [2.821, 5.847, 10.092], [-0.353, 3.654, 10.092], [2.468, 9.501, 10.092], [-0.705, 7.308, 10.092], [-3.879, 5.116, 10.092], [2.116, 13.155, 10.092], [-1.058, 10.962, 10.092], [-4.231, 8.77, 10.092], [-1.41, 14.616, 10.092], [-4.584, 12.424, 10.092], [-7.757, 10.232, 10.092], [-1.763, 18.27, 10.092], [-4.936, 16.078, 10.092], [-8.11, 13.886, 10.092], [-5.289, 19.732, 10.092], [-3.056, 19.976, 8.515], [-5.877, 14.129, 8.515], [-9.05, 11.937, 8.515], [-6.229, 17.783, 8.515], [1.88, 3.898, 8.515], [-1.293, 1.705, 8.515], [4.701, 9.744, 8.515], [1.528, 7.552, 8.515], [-1.646, 5.359, 8.515], [1.175, 11.206, 8.515], [-1.998, 9.013, 8.515], [-5.171, 6.821, 8.515], [0.823, 14.86, 8.515], [-2.351, 12.668, 8.515], [-5.524, 10.475, 8.515], [-2.703, 16.322, 8.515], [0.0, 0.0, 7.794], [2.821, 5.847, 7.794], [-0.353, 3.654, 7.794], [2.468, 9.501, 7.794], [-0.705, 7.308, 7.794], [-3.879, 5.116, 7.794], [2.116, 13.155, 7.794], [-1.058, 10.962, 7.794], [-4.231, 8.77, 7.794], [-1.41, 14.616, 7.794], [-4.584, 12.424, 7.794], [-7.757, 10.232, 7.794], [-1.763, 18.27, 7.794], [-4.936, 16.078, 7.794], [-8.11, 13.886, 7.794], [-5.289, 19.732, 7.794], [-4.349, 21.681, 7.087], [-7.17, 15.834, 7.087], [0.94, 1.949, 7.087], [3.761, 7.795, 7.087], [0.588, 5.603, 7.087], [-2.586, 3.41, 7.087], [3.408, 11.45, 7.087], [0.235, 9.257, 7.087], [-2.938, 7.065, 7.087], [-0.118, 12.911, 7.087], [-3.291, 10.719, 7.087], [-6.464, 8.526, 7.087], [-0.47, 16.565, 7.087], [-3.644, 14.373, 7.087], [-6.817, 12.18, 7.087], [-3.996, 18.027, 7.087]]}}, {"contact_thickness": "12 planes", "contact_strains": [0.0243, -0.0349], "area_A2": 197.9, "weight": 0.5, "values": {"electron_barrier_eV": 0.964, "hole_barrier_eV": 1.281, "work_function_of_slab_underside_eV": 4.658, "vacuum_level_change_on_adding_sheet_eV": 0.461, "rigid_work_of_separation_J_per_m2": 1.589, "spacing_between_outer_planes_A": 2.162}, "largest_force_eV_per_A": 0.04, "structure_from_learned_potential": {"cell_A": [[5.642, 11.693, 0.0], [-11.283, 11.693, 0.0], [0.0, 0.0, 29.461]], "symbols": ["Se", "Se", "Pd", "Pd", "Se", "Se", "Se", "Se", "Pd", "Pd", "Se", "Se", "Se", "Se", "Pd", "Pd", "Se", "Se", "Se", "Se", "Pd", "Pd", "Se", "Se", "Se", "Se", "Pd", "Pd", "Se", "Se", "Se", "Se", "Pd", "Pd", "Se", "Se", "Si", "Si", "Si", "Si", "Si", "Si", "Si", "Si", "Si", "Si", "Si", "Si", "Si", "Si", "Si", "Si", "Ni", "Ni", "Ni", "Ni", "Ni", "Ni", "Ni", "Ni", "Ni", "Ni", "Ni", "Ni", "Ni", "Ni", "Ni", "Ni", "Si", "Si", "Si", "Si", "Si", "Si", "Si", "Si", "Si", "Si", "Si", "Si", "Si", "Si", "Si", "Si", "Si", "Si", "Si", "Si", "Si", "Si", "Si", "Si", "Si", "Si", "Si", "Si", "Si", "Si", "Si", "Si", "Ni", "Ni", "Ni", "Ni", "Ni", "Ni", "Ni", "Ni", "Ni", "Ni", "Ni", "Ni", "Ni", "Ni", "Ni", "Ni", "Si", "Si", "Si", "Si", "Si", "Si", "Si", "Si", "Si", "Si", "Si", "Si", "Si", "Si", "Si", "Si", "Si", "Si", "Si", "Si", "Si", "Si", "Si", "Si", "Si", "Si", "Si", "Si", "Si", "Si", "Si", "Si", "Ni", "Ni", "Ni", "Ni", "Ni", "Ni", "Ni", "Ni", "Ni", "Ni", "Ni", "Ni", "Ni", "Ni", "Ni", "Ni", "Si", "Si", "Si", "Si", "Si", "Si", "Si", "Si", "Si", "Si", "Si", "Si", "Si", "Si", "Si", "Si", "Si", "Si", "Si", "Si", "Si", "Si", "Si", "Si", "Si", "Si", "Si", "Si", "Si", "Si", "Si", "Si", "Ni", "Ni", "Ni", "Ni", "Ni", "Ni", "Ni", "Ni", "Ni", "Ni", "Ni", "Ni", "Ni", "Ni", "Ni", "Ni", "Si", "Si", "Si", "Si", "Si", "Si", "Si", "Si", "Si", "Si", "Si", "Si", "Si", "Si", "Si", "Si"], "positions_A": [[-7.083, 22.112, 21.969], [-5.435, 24.96, 21.799], [-5.107, 22.818, 20.684], [-2.104, 25.682, 20.295], [-4.482, 26.533, 20.285], [-2.811, 23.368, 20.075], [-7.075, 27.892, 22.179], [-5.424, 30.772, 22.461], [-4.871, 28.631, 21.385], [-2.026, 31.627, 21.086], [-4.062, 32.374, 20.01], [-2.814, 29.43, 20.379], [-6.639, 33.782, 21.907], [-5.296, 36.833, 21.631], [-4.621, 34.61, 20.787], [-1.901, 37.47, 20.957], [-4.008, 38.112, 20.086], [-2.569, 35.382, 19.642], [-1.191, 16.306, 21.165], [0.355, 19.214, 21.174], [1.075, 17.039, 20.372], [4.002, 19.859, 21.076], [1.877, 20.695, 20.163], [3.506, 17.593, 20.357], [-1.276, 22.018, 21.309], [-0.118, 25.004, 21.667], [0.901, 22.947, 20.662], [3.936, 25.739, 20.307], [1.614, 25.963, 19.335], [3.396, 23.358, 20.271], [-1.084, 27.81, 20.957], [0.177, 30.799, 21.694], [0.623, 29.146, 19.648], [4.33, 31.979, 19.49], [1.075, 32.24, 20.026], [3.052, 29.611, 20.155], [0.112, -0.03, 17.996], [2.792, 5.868, 17.894], [-0.327, 3.649, 17.922], [2.398, 9.44, 17.876], [-0.801, 7.311, 17.938], [-3.953, 5.152, 17.922], [1.975, 13.278, 17.95], [-1.167, 11.017, 17.906], [-4.241, 8.775, 17.795], [-1.408, 14.615, 17.914], [-4.744, 12.236, 18.172], [-7.816, 10.232, 17.982], [-1.777, 18.289, 17.924], [-5.059, 16.078, 17.817], [-8.084, 13.903, 17.89], [-5.374, 19.707, 17.934], [-2.569, 3.427, 17.069], [0.141, 9.289, 17.048], [-2.954, 7.047, 17.028], [-0.108, 12.917, 17.055], [-3.334, 10.778, 17.03], [-6.416, 8.498, 17.01], [-0.501, 16.578, 17.067], [-3.64, 14.393, 17.0], [-6.78, 12.151, 17.061], [-4.054, 18.031, 17.068], [-7.206, 15.838, 17.016], [0.963, 1.906, 17.032], [-4.3, 21.652, 17.008], [3.764, 7.813, 17.045], [0.594, 5.626, 17.094], [3.433, 11.428, 17.152], [-1.236, 1.689, 16.385], [1.532, 7.574, 16.375], [-1.582, 5.364, 16.35], [1.232, 11.208, 16.374], [-2.006, 9.024, 16.362], [-5.117, 6.78, 16.317], [0.858, 14.901, 16.332], [-2.296, 12.682, 16.341], [-5.496, 10.463, 16.3], [-2.677, 16.336, 16.363], [-5.862, 14.092, 16.344], [-8.98, 11.92, 16.355], [-3.016, 19.945, 16.349], [-6.242, 17.786, 16.302], [1.882, 3.883, 16.376], [4.787, 9.77, 16.389], [-4.349, 21.681, 14.777], [-7.17, 15.834, 14.777], [0.94, 1.949, 14.777], [3.761, 7.795, 14.777], [0.588, 5.603, 14.777], [-2.586, 3.41, 14.777], [3.408, 11.45, 14.777], [0.235, 9.257, 14.777], [-2.938, 7.065, 14.777], [-0.118, 12.911, 14.777], [-3.291, 10.719, 14.777], [-6.464, 8.526, 14.777], [-0.47, 16.565, 14.777], [-3.644, 14.373, 14.777], [-6.817, 12.18, 14.777], [-3.996, 18.027, 14.777], [-1.293, 1.705, 13.973], [1.528, 7.552, 13.973], [-1.646, 5.359, 13.973], [1.175, 11.206, 13.973], [-1.998, 9.013, 13.973], [-5.171, 6.821, 13.973], [0.823, 14.86, 13.973], [-2.351, 12.668, 13.973], [-5.524, 10.475, 13.973], [-2.703, 16.322, 13.973], [-5.877, 14.129, 13.973], [-9.05, 11.937, 13.973], [-3.056, 19.976, 13.973], [-6.229, 17.783, 13.973], [1.88, 3.898, 13.973], [4.701, 9.744, 13.973], [0.0, 0.0, 13.204], [2.821, 5.847, 13.204], [-0.353, 3.654, 13.204], [2.468, 9.501, 13.204], [-0.705, 7.308, 13.204], [-3.879, 5.116, 13.204], [2.116, 13.155, 13.204], [-1.058, 10.962, 13.204], [-4.231, 8.77, 13.204], [-1.41, 14.616, 13.204], [-4.584, 12.424, 13.204], [-7.757, 10.232, 13.204], [-1.763, 18.27, 13.204], [-4.936, 16.078, 13.204], [-8.11, 13.886, 13.204], [-5.289, 19.732, 13.204], [-3.056, 19.976, 11.652], [-5.877, 14.129, 11.652], [-9.05, 11.937, 11.652], [-6.229, 17.783, 11.652], [1.88, 3.898, 11.652], [-1.293, 1.705, 11.652], [4.701, 9.744, 11.652], [1.528, 7.552, 11.652], [-1.646, 5.359, 11.652], [1.175, 11.206, 11.652], [-1.998, 9.013, 11.652], [-5.171, 6.821, 11.652], [0.823, 14.86, 11.652], [-2.351, 12.668, 11.652], [-5.524, 10.475, 11.652], [-2.703, 16.322, 11.652], [0.0, 0.0, 10.883], [2.821, 5.847, 10.883], [-0.353, 3.654, 10.883], [2.468, 9.501, 10.883], [-0.705, 7.308, 10.883], [-3.879, 5.116, 10.883], [2.116, 13.155, 10.883], [-1.058, 10.962, 10.883], [-4.231, 8.77, 10.883], [-1.41, 14.616, 10.883], [-4.584, 12.424, 10.883], [-7.757, 10.232, 10.883], [-1.763, 18.27, 10.883], [-4.936, 16.078, 10.883], [-8.11, 13.886, 10.883], [-5.289, 19.732, 10.883], [-4.349, 21.681, 10.071], [-7.17, 15.834, 10.071], [0.94, 1.949, 10.071], [3.761, 7.795, 10.071], [0.588, 5.603, 10.071], [-2.586, 3.41, 10.071], [3.408, 11.45, 10.071], [0.235, 9.257, 10.071], [-2.938, 7.065, 10.071], [-0.118, 12.911, 10.071], [-3.291, 10.719, 10.071], [-6.464, 8.526, 10.071], [-0.47, 16.565, 10.071], [-3.644, 14.373, 10.071], [-6.817, 12.18, 10.071], [-3.996, 18.027, 10.071], [-1.763, 18.27, 8.509], [-4.584, 12.424, 8.509], [-7.757, 10.232, 8.509], [-4.936, 16.078, 8.509], [-8.11, 13.886, 8.509], [5.642, 11.693, 8.509], [-5.289, 19.732, 8.509], [2.821, 5.847, 8.509], [-0.353, 3.654, 8.509], [2.468, 9.501, 8.509], [-0.705, 7.308, 8.509], [-3.879, 5.116, 8.509], [2.116, 13.155, 8.509], [-1.058, 10.962, 8.509], [-4.231, 8.77, 8.509], [-1.41, 14.616, 8.509], [-4.349, 21.681, 7.772], [-7.17, 15.834, 7.772], [0.94, 1.949, 7.772], [3.761, 7.795, 7.772], [0.588, 5.603, 7.772], [-2.586, 3.41, 7.772], [3.408, 11.45, 7.772], [0.235, 9.257, 7.772], [-2.938, 7.065, 7.772], [-0.118, 12.911, 7.772], [-3.291, 10.719, 7.772], [-6.464, 8.526, 7.772], [-0.47, 16.565, 7.772], [-3.644, 14.373, 7.772], [-6.817, 12.18, 7.772], [-3.996, 18.027, 7.772], [-3.056, 19.976, 7.0], [-5.877, 14.129, 7.0], [-9.05, 11.937, 7.0], [-6.229, 17.783, 7.0], [1.88, 3.898, 7.0], [-1.293, 1.705, 7.0], [4.701, 9.744, 7.0], [1.528, 7.552, 7.0], [-1.646, 5.359, 7.0], [1.175, 11.206, 7.0], [-1.998, 9.013, 7.0], [-5.171, 6.821, 7.0], [0.823, 14.86, 7.0], [-2.351, 12.668, 7.0], [-5.524, 10.475, 7.0], [-2.703, 16.322, 7.0]]}, "structure_after_dft": {"cell_A": [[5.642, 11.693, 0.0], [-11.283, 11.693, 0.0], [0.0, 0.0, 29.461]], "symbols": ["Se", "Se", "Pd", "Pd", "Se", "Se", "Se", "Se", "Pd", "Pd", "Se", "Se", "Se", "Se", "Pd", "Pd", "Se", "Se", "Se", "Se", "Pd", "Pd", "Se", "Se", "Se", "Se", "Pd", "Pd", "Se", "Se", "Se", "Se", "Pd", "Pd", "Se", "Se", "Si", "Si", "Si", "Si", "Si", "Si", "Si", "Si", "Si", "Si", "Si", "Si", "Si", "Si", "Si", "Si", "Ni", "Ni", "Ni", "Ni", "Ni", "Ni", "Ni", "Ni", "Ni", "Ni", "Ni", "Ni", "Ni", "Ni", "Ni", "Ni", "Si", "Si", "Si", "Si", "Si", "Si", "Si", "Si", "Si", "Si", "Si", "Si", "Si", "Si", "Si", "Si", "Si", "Si", "Si", "Si", "Si", "Si", "Si", "Si", "Si", "Si", "Si", "Si", "Si", "Si", "Si", "Si", "Ni", "Ni", "Ni", "Ni", "Ni", "Ni", "Ni", "Ni", "Ni", "Ni", "Ni", "Ni", "Ni", "Ni", "Ni", "Ni", "Si", "Si", "Si", "Si", "Si", "Si", "Si", "Si", "Si", "Si", "Si", "Si", "Si", "Si", "Si", "Si", "Si", "Si", "Si", "Si", "Si", "Si", "Si", "Si", "Si", "Si", "Si", "Si", "Si", "Si", "Si", "Si", "Ni", "Ni", "Ni", "Ni", "Ni", "Ni", "Ni", "Ni", "Ni", "Ni", "Ni", "Ni", "Ni", "Ni", "Ni", "Ni", "Si", "Si", "Si", "Si", "Si", "Si", "Si", "Si", "Si", "Si", "Si", "Si", "Si", "Si", "Si", "Si", "Si", "Si", "Si", "Si", "Si", "Si", "Si", "Si", "Si", "Si", "Si", "Si", "Si", "Si", "Si", "Si", "Ni", "Ni", "Ni", "Ni", "Ni", "Ni", "Ni", "Ni", "Ni", "Ni", "Ni", "Ni", "Ni", "Ni", "Ni", "Ni", "Si", "Si", "Si", "Si", "Si", "Si", "Si", "Si", "Si", "Si", "Si", "Si", "Si", "Si", "Si", "Si"], "positions_A": [[-7.063, 22.12, 21.896], [-5.449, 24.945, 21.818], [-5.094, 22.842, 20.634], [-2.126, 25.716, 20.312], [-4.492, 26.539, 20.292], [-2.804, 23.414, 20.052], [-7.091, 27.911, 22.113], [-5.517, 30.775, 22.438], [-4.885, 28.657, 21.388], [-1.966, 31.639, 21.04], [-4.034, 32.365, 19.992], [-2.825, 29.447, 20.38], [-6.65, 33.778, 21.894], [-5.266, 36.805, 21.616], [-4.633, 34.591, 20.751], [-1.867, 37.497, 20.885], [-3.991, 38.11, 20.018], [-2.56, 35.394, 19.67], [-1.114, 16.194, 21.243], [0.173, 19.153, 20.98], [1.069, 17.033, 20.268], [3.932, 19.891, 21.064], [1.776, 20.693, 20.14], [3.493, 17.643, 20.279], [-1.295, 22.033, 21.296], [-0.089, 25.023, 21.562], [0.813, 22.958, 20.535], [3.995, 25.671, 20.307], [1.656, 26.001, 19.396], [3.408, 23.297, 20.151], [-1.127, 27.856, 20.972], [0.227, 30.818, 21.719], [0.498, 29.263, 19.572], [3.932, 31.92, 19.51], [1.154, 32.255, 20.032], [2.973, 29.341, 20.136], [0.081, -0.05, 17.95], [2.769, 5.854, 17.866], [-0.387, 3.657, 17.861], [2.377, 9.443, 17.839], [-0.785, 7.3, 17.843], [-3.991, 5.153, 17.864], [1.973, 13.224, 17.877], [-1.143, 10.999, 17.868], [-4.256, 8.799, 17.772], [-1.427, 14.617, 17.886], [-4.712, 12.359, 18.023], [-7.835, 10.243, 17.914], [-1.855, 18.285, 17.936], [-5.071, 16.098, 17.805], [-8.109, 13.932, 17.869], [-5.405, 19.677, 17.955], [-2.611, 3.428, 17.063], [0.136, 9.274, 17.034], [-2.975, 7.061, 17.035], [-0.14, 12.923, 17.037], [-3.336, 10.785, 17.027], [-6.451, 8.535, 17.044], [-0.534, 16.591, 17.056], [-3.662, 14.398, 17.022], [-6.821, 12.185, 17.055], [-4.064, 18.043, 17.056], [-7.214, 15.841, 17.013], [0.924, 1.927, 17.057], [-4.341, 21.647, 17.008], [3.728, 7.799, 17.037], [0.562, 5.608, 17.06], [3.41, 11.423, 17.128], [-1.27, 1.687, 16.394], [1.519, 7.56, 16.375], [-1.624, 5.364, 16.351], [1.203, 11.203, 16.381], [-2.021, 9.031, 16.365], [-5.162, 6.811, 16.352], [0.828, 14.898, 16.34], [-2.319, 12.692, 16.343], [-5.516, 10.49, 16.319], [-2.696, 16.348, 16.36], [-5.866, 14.112, 16.346], [-9.018, 11.929, 16.372], [-3.026, 19.956, 16.341], [-6.251, 17.792, 16.295], [1.878, 3.884, 16.373], [4.756, 9.738, 16.406], [-4.349, 21.681, 14.784], [-7.17, 15.834, 14.784], [0.94, 1.949, 14.784], [3.761, 7.795, 14.784], [0.588, 5.603, 14.784], [-2.586, 3.41, 14.784], [3.408, 11.45, 14.784], [0.235, 9.257, 14.784], [-2.938, 7.065, 14.784], [-0.118, 12.911, 14.784], [-3.291, 10.719, 14.784], [-6.464, 8.526, 14.784], [-0.47, 16.565, 14.784], [-3.644, 14.373, 14.784], [-6.817, 12.18, 14.784], [-3.996, 18.027, 14.784], [-1.293, 1.705, 13.971], [1.528, 7.552, 13.971], [-1.646, 5.359, 13.971], [1.175, 11.206, 13.971], [-1.998, 9.013, 13.971], [-5.171, 6.821, 13.971], [0.823, 14.86, 13.971], [-2.351, 12.668, 13.971], [-5.524, 10.475, 13.971], [-2.703, 16.322, 13.971], [-5.877, 14.129, 13.971], [-9.05, 11.937, 13.971], [-3.056, 19.976, 13.971], [-6.229, 17.783, 13.971], [1.88, 3.898, 13.971], [4.701, 9.744, 13.971], [0.0, 0.0, 13.202], [2.821, 5.847, 13.202], [-0.353, 3.654, 13.202], [2.468, 9.501, 13.202], [-0.705, 7.308, 13.202], [-3.879, 5.116, 13.202], [2.116, 13.155, 13.202], [-1.058, 10.962, 13.202], [-4.231, 8.77, 13.202], [-1.41, 14.616, 13.202], [-4.584, 12.424, 13.202], [-7.757, 10.232, 13.202], [-1.763, 18.27, 13.202], [-4.936, 16.078, 13.202], [-8.11, 13.886, 13.202], [-5.289, 19.732, 13.202], [-3.056, 19.976, 11.659], [-5.877, 14.129, 11.659], [-9.05, 11.937, 11.659], [-6.229, 17.783, 11.659], [1.88, 3.898, 11.659], [-1.293, 1.705, 11.659], [4.701, 9.744, 11.659], [1.528, 7.552, 11.659], [-1.646, 5.359, 11.659], [1.175, 11.206, 11.659], [-1.998, 9.013, 11.659], [-5.171, 6.821, 11.659], [0.823, 14.86, 11.659], [-2.351, 12.668, 11.659], [-5.524, 10.475, 11.659], [-2.703, 16.322, 11.659], [0.0, 0.0, 10.867], [2.821, 5.847, 10.867], [-0.353, 3.654, 10.867], [2.468, 9.501, 10.867], [-0.705, 7.308, 10.867], [-3.879, 5.116, 10.867], [2.116, 13.155, 10.867], [-1.058, 10.962, 10.867], [-4.231, 8.77, 10.867], [-1.41, 14.616, 10.867], [-4.584, 12.424, 10.867], [-7.757, 10.232, 10.867], [-1.763, 18.27, 10.867], [-4.936, 16.078, 10.867], [-8.11, 13.886, 10.867], [-5.289, 19.732, 10.867], [-4.349, 21.681, 10.082], [-7.17, 15.834, 10.082], [0.94, 1.949, 10.082], [3.761, 7.795, 10.082], [0.588, 5.603, 10.082], [-2.586, 3.41, 10.082], [3.408, 11.45, 10.082], [0.235, 9.257, 10.082], [-2.938, 7.065, 10.082], [-0.118, 12.911, 10.082], [-3.291, 10.719, 10.082], [-6.464, 8.526, 10.082], [-0.47, 16.565, 10.082], [-3.644, 14.373, 10.082], [-6.817, 12.18, 10.082], [-3.996, 18.027, 10.082], [-1.763, 18.27, 8.507], [-4.584, 12.424, 8.507], [-7.757, 10.232, 8.507], [-4.936, 16.078, 8.507], [-8.11, 13.886, 8.507], [5.642, 11.693, 8.507], [-5.289, 19.732, 8.507], [2.821, 5.847, 8.507], [-0.353, 3.654, 8.507], [2.468, 9.501, 8.507], [-0.705, 7.308, 8.507], [-3.879, 5.116, 8.507], [2.116, 13.155, 8.507], [-1.058, 10.962, 8.507], [-4.231, 8.77, 8.507], [-1.41, 14.616, 8.507], [-4.349, 21.681, 7.796], [-7.17, 15.834, 7.796], [0.94, 1.949, 7.796], [3.761, 7.795, 7.796], [0.588, 5.603, 7.796], [-2.586, 3.41, 7.796], [3.408, 11.45, 7.796], [0.235, 9.257, 7.796], [-2.938, 7.065, 7.796], [-0.118, 12.911, 7.796], [-3.291, 10.719, 7.796], [-6.464, 8.526, 7.796], [-0.47, 16.565, 7.796], [-3.644, 14.373, 7.796], [-6.817, 12.18, 7.796], [-3.996, 18.027, 7.796], [-3.056, 19.976, 7.077], [-5.877, 14.129, 7.077], [-9.05, 11.937, 7.077], [-6.229, 17.783, 7.077], [1.88, 3.898, 7.077], [-1.293, 1.705, 7.077], [4.701, 9.744, 7.077], [1.528, 7.552, 7.077], [-1.646, 5.359, 7.077], [1.175, 11.206, 7.077], [-1.998, 9.013, 7.077], [-5.171, 6.821, 7.077], [0.823, 14.86, 7.077], [-2.351, 12.668, 7.077], [-5.524, 10.475, 7.077], [-2.703, 16.322, 7.077]]}}], "notes_on_the_results": {"notes": ["in the first cell, the atoms of the sheet's lowest plane lie from 1.51 to 2.51 Å over the contact's top plane, and the barriers are means over places that differ by up to 0.73 eV", "in the second cell, the atoms of the sheet's lowest plane lie from 1.51 to 2.50 Å over the contact's top plane, and the barriers are means over places that differ by up to 0.73 eV", "a bond in the sheet has changed by over 10%, so the barriers only say where the free sheet's edges would lie"]}, "run_times": ["starting structure from the learned potential PET-MAD, 2 runs (180 to 228 atoms): 161 to 257 s each on 16 vCPUs (AMD EPYC, Intel Xeon).", "r²SCAN+rVV10 relaxation in our DFT code, 2 runs (180 to 228 atoms): 1,703 to 2,345 s each on 60 vCPUs (AMD EPYC).", "r²SCAN+rVV10 single point in our DFT code, 2 runs (180 to 228 atoms): 399 to 440 s each on 60 vCPUs (AMD EPYC).", "r²SCAN+rVV10 single points on the whole and its two parts in our DFT code, 2 runs (180 to 228 atoms): 461 to 699 s each on 60 vCPUs (AMD EPYC)."]}